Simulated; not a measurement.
{"formula": "Na8AmSi6O18", "space_group": "R-3m", "property": "refractive index and optical absorption", "method": {"name": "r²SCAN by independent particles, moved to HSE06's gap, without excitons, local fields, phonons or spin–orbit coupling", "program": "dft", "known_error": "In our test on PbTe, whose gap spin–orbit coupling nearly closes, this method falsely made it a solar cell of 28% efficiency."}, "notes": ["Spin–orbit coupling, which is left out, splits a partly filled f shell, and may change the gap and this spectrum markedly.", "The onsets share the error of HSE06's gap. We have no test on such magnets, and in our tests on four magnetic dioxides of actinides HSE06 missed the measured gap by 0.3 eV on average.", "Coordinates of k are in the reciprocal axes of the conventional cell.", "The remaining notes are on the crystal's structure and ground state.", "Nearly all the compounds of Am from which the hull is built are copies of like elements' compounds, so a missing competing phase is likelier than usual.", "A partly filled 5f shell has several states in r²SCAN, and a calculation can end in one that is up to 0.1 eV per atom above the lowest, with another gap and another ranking of the magnetic orders. In our tests against measurement, r²SCAN bound trivalent americium too weakly, by about 0.8 eV for each Am atom, and tetravalent by 0.4. So it can make americium divalent where it really isn't.", "r²SCAN puts the filled 5f levels of americium too high and the empty ones too low, so the real gap may be much wider than r²SCAN's, as it was by 1.5 to 2 eV in our tests of three dioxides.", "With spin–orbit coupling a gap in r²SCAN is usually too narrow, so it needn't be nearer the real one than the gap without.", "r²SCAN can choose the wrong magnetic order, or give one to a crystal that really has none."], "caution": "Some of these results are doubtful; see the notes after them.", "structure": {"cell": {"a": 10.374, "c": 13.394}, "sites": [["Na", "6c", 0, 0, 0.2509], ["Na", "9d", 0.5, 0, 0.5], ["Na", "9e", 0.5, 0, 0], ["Am", "3a", 0, 0, 0], ["Si", "18h", 0.1513, 0.8487, 0.5661], ["O", "18g", 0.2529, 0, 0.5], ["O", "18h", 0.092, 0.908, 0.1099], ["O", "18h", 0.1158, 0.8842, 0.6742]], "relaxed_in": "r²SCAN", "starting_structure": "a guess, made by putting other elements into another crystal's structure, with its cell estimated from like compounds, by learned potentials and a fit to DFT's volumes"}, "values": {"refractive_index_at_long_wavelengths": 1.59, "electronic_permittivity": 2.52, "refractive_index_at_589_nm": 1.61, "refractive_index_at_589_nm_by_polarisation": {"across c": 1.6, "along c": 1.61}, "birefringence_at_long_wavelengths": 0.008, "birefringence_at_589_nm": 0.005, "abbe_number": 43, "onset_of_direct_absorption_at_1_per_μm_eV": 3.81, "onset_above_band_gap_eV": 0.94, "onset_of_direct_absorption_at_10_per_μm_eV": 5.99, "direct_absorption_at_589_nm_per_μm": 0, "efficiency_of_an_ideal_solar_cell_0.5_μm_thick_by_direct_absorption_percent": 0.8}, "ground_state": {"method": "r²SCAN", "program": "dft", "energy_above_hull_meV_per_atom": 14, "magnetic_order": "ferromagnetic", "kind_of_order_is_decided_in_this_method": false}, "notes_on_the_results": {"notes": ["Spin–orbit coupling takes much of r²SCAN's gap, so this spectrum, which lacks it, may be far from the real one.", "Every transition is moved up by 1.85 eV, which makes the least direct gap 2.86 eV, as in HSE06. That is also its band gap.", "The transition across r²SCAN's least direct gap, at the zone-boundary point k = (0.5, 0, 0.5), is forbidden or nearly so: its Kane energy 2|p|²/m is under 0.01 eV. No transition at that point up to 3.0 eV higher has a mean Kane energy of 1 eV.", "Direct absorption that is under 1 per μm, but can still matter in a thick piece, begins at the least direct gap of 2.86 eV.", "Some polarisation reaches 1 per μm at 3.79 eV, and at 4.05 eV all of them do, a spread of 0.27 eV. By axis, it is first reached at 3.79 eV across c and 4.05 eV along c. In between, the strongest absorption falls back to 0.06 per μm, at 3.92 eV.", "Up to 10 eV, the mean ε₂, smoothed by 0.1 eV, has peaks of 0.33 at 4.1 eV, 0.62 at 6.1 eV, 1.2 at 8.7 eV and 1.3 at 9.2 eV.", "Sunlight (AM1.5G) offers 2.7 mA/cm² above the band gap of 2.86 eV, of which a film 500 nm thick on a mirror, with no reflection at its front, absorbs 0.4. With only the radiative loss of a perfect absorber with that gap, a film's efficiency would be 0.8%. That is as uncertain as the absorption near the edge.", "The shift exceeds the gap that it corrects, so the strength of the absorption near the edge is uncertain. Where that absorption is strong, the index is uncertain too, even at long wavelengths. In a magnet one shift for all transitions is crude, and those within an ion's own shell, which colour many such crystals, are missing. With Am, spin–orbit coupling could lower the edge by anything from almost nothing to about 1.2 eV, and no value from this spectrum is corrected for that. If p, d or f levels of Am form a band edge, spin–orbit coupling mixes them, which can brighten a weak or forbidden transition, though not one that parity forbids, and can shrink the spread between polarisations. r²SCAN misplaces the f levels of Am, so the transitions from or to them are unreliable.", "The remaining notes are on the crystal's structure and ground state.", "The ground state's moments on americium are the spins alone, without the orbital moments that spin–orbit coupling brings. The real moments on americium, and their order, may be quite different, or they may vanish.", "The magnetic order is undecided, since the lowest states are too close to rank with confidence. The spins lie 7.5 Å or more apart and hardly couple, so they would be paramagnetic at all but the lowest temperatures."]}, "run_times": {"this_property": ["HSE06 single point with band energies, 2 runs (33 atoms, 3×3×3 k-mesh, bands at 4 k-points, spin-polarised): 5.7 to 8.5 min each on 16 vCPUs (Intel Xeon).", "PBEsol+U single point, 2 runs (33 atoms, 2×2×2 k-mesh, spin-polarised): 26 to 29 s each on 4 vCPUs (Intel Xeon).", "PBEsol+U search for the lowest filling of the orbitals (33 atoms, 2×2×2 k-mesh, spin-polarised, light settings): 2.1 min on 4 vCPUs (Intel Xeon).", "r²SCAN single point with independent-particle optics, 2 runs (33 atoms, 128 k-points, spin-polarised): 84 s (1 k-point for the optics, 54 empty bands) and 36 min (105 empty bands, k·p interpolation between the k-points) on 16 vCPUs (Intel Xeon).", "Together these used 14 vCPU-hours."]}}